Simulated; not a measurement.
{"formula": "SrMgSi2P4", "space_group": "I-4", "property": "elastic stiffness", "method": {"name": "r²SCAN, from the stresses under strains of about 1% with the atoms relaxed, at 0 K", "program": "dft", "known_error": "In our tests of r²SCAN on semiconductors and insulators without moments, the bulk modulus was typically 6% from the measured one (167 crystals), and the shear modulus 4%, mostly too high (57)."}, "notes": ["The constants are the independent ones, in Voigt's notation, with x along a and y in the plane of a and b.", "The first three moduli are a polycrystal's, as Hill's means of Reuss's and Voigt's bounds, and they give the sound speeds and the Debye temperature. The hydrostatic bulk modulus is a single crystal's, in the limit of zero pressure. The minimum conductivity is Cahill's estimate of what vibrations alone would carry in the same solid fully disordered, at high temperature, and isn't the crystal's.", "An elastically stable crystal can still have unstable vibrations.", "The remaining notes are on the crystal's structure and ground state.", "The gap in r²SCAN is typically 20 to 30% too narrow, by our tests."], "caution": "Some of these results are doubtful; see the notes after them.", "values": {"bulk_modulus_GPa": 60.6, "shear_modulus_GPa": 28.4, "young_modulus_GPa": 73.7, "poisson_ratio": 0.3, "elastically_stable": true, "elastic_constants_GPa": {"C11": 143, "C12": 56.5, "C13": 46.2, "C33": 51.2, "C44": 36.2, "C66": 21.7, "C16": -1.5}, "density_g_per_cm3": 2.8, "hydrostatic_bulk_modulus_GPa": 50.7, "bulk_modulus_bounds_GPa": [50.7, 70.4], "shear_modulus_bounds_GPa": [25.5, 31.3], "universal_anisotropy_index": 1.5, "bulk_over_shear_modulus": 2.13, "young_moduli_along_x_y_z_GPa": [98.5, 98.5, 29.7], "linear_compressibilities_along_x_y_z_per_TPa": [0.84, 0.84, 18.0], "longitudinal_sound_speed_km_per_s": 5.93, "transverse_sound_speed_km_per_s": 3.19, "mean_sound_speed_km_per_s": 3.56, "debye_temperature_K": 380, "minimum_lattice_thermal_conductivity_W_per_m_K": 0.88}, "structure": {"cell": {"a": 6.425, "c": 8.398}, "sites": [["Sr", "2a", 0, 0, 0], ["Mg", "2c", 0, 0.5, 0.25], ["Si", "2b", 0, 0, 0.5], ["Si", "2d", 0, 0.5, 0.75], ["P", "8g", 0.1786, 0.229, 0.6436]], "relaxed_in": "r²SCAN", "starting_structure": "a calculated one from the Open Quantum Materials Database"}, "ground_state": {"method": "r²SCAN", "program": "dft", "energy_above_hull_meV_per_atom": 85, "magnetic_order": "none"}, "notes_on_the_results": {"notes": ["The crystal is so anisotropic that its polycrystal's bulk modulus, and what follows from that, is only a rough guide."]}, "run_times": {"this_property": ["r²SCAN relaxation in a fixed cell for the elastic constants, 4 runs (8 atoms, 5×5×5 k-mesh, 5 steps): 9 to 15 s each on 16 vCPUs (AMD EPYC), summing to 50 s.", "r²SCAN relaxation in a fixed cell for the elastic constants (8 atoms, 5×5×5 k-mesh, 1 step): 9 s on 4 vCPUs (Intel Xeon).", "Together these used 14 vCPU-minutes."]}}